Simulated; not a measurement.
{"conductor": "Al3Sc (L12)", "grain_boundary": "asymmetric 46.4° boundary (12 -11 5)/(16 -3 -5) (Σ29)", "series": ["Asymmetric high-angle grain boundaries in Al3Sc (L12)", "The asymmetric 46.4° boundary (12 -11 5)/(16 -3 -5) (Σ29) in cubic conductors"], "method_of_the_energies": "Plane-wave PAW DFT in our DFT code, at 0 K, without vibrations or spin–orbit coupling. The periodic cell has 524 atoms, and two boundaries about 16 Å apart, which an inversion makes alike. r²SCAN relaxed its atoms (to 0.015 eV/Å, on a coarser mesh, and without the program's test for saddles) and its third vector. The energies are single points on a mesh of 8 k-points in the whole zone, in a single layer along the normal, with a Gaussian smearing of 0.15 eV extrapolated to none, and with the search for lower electronic states on. Those in PBEsol and RPBE are on r²SCAN's structures, scaled evenly to each method's own bulk volume. The plane waves fade out smoothly around 450 eV in r²SCAN, 450 eV in PBEsol and 450 eV in RPBE. The boundary's energy is the excess over the perfect crystal, on the same k-points in the plane, so that much of their error cancels.", "method_of_the_resistance": "Landauer transmission at zero bias between two semi-infinite perfect crystals, from plane-wave PAW DFT in our DFT code, in r²SCAN, PBEsol and LAK (the meta-GGA of Lebeda, Aschebrock and Kümmel), all on one structure. The junction's potential comes from a slab of 764 atoms, with about 15 Å or more of each crystal, k-points that span 38 Å or more, a Gaussian smearing of 0.1 eV and no search for lower electronic states. Each crystal's potential comes from a bulk run of its own. The plane waves fade out smoothly around 330 eV in r²SCAN, 300 eV in PBEsol and 570 eV in LAK. The conductance per area, G, is averaged over the electrons' energies at 300 K, with the atoms at rest, and is summed over 18 inequivalent k-points in r²SCAN, on a fixed mesh of 8×4. With G₁ and G₂ the perfect crystals' ballistic conductances, the specific resistance is 1/G − (1/G₁ + 1/G₂)/2, a formula that takes the arriving electrons' directions to be randomised. 1 fΩ m² is 10⁻¹⁵ Ω m². The junction is one boundary of the periodic cell, cut midway to the next on each side, and not relaxed again. The program's second, refined self-consistent run was left out.", "structure_found_by": "Learned potentials only proposed the structures. 4 independent searches, and one more from their best, made 6,688 trials on the learned NEP89 and PET-MAD-XS, many with annealing, that varied the grains' slide and the boundary's number of atoms, and exchanged unlike atoms, at the crystal's own composition. The learned PET-MAD ranked the best, and another learned potential annealed the lowest again. r²SCAN relaxed 26 candidates, and this is the lowest that ended soundly, as the relaxation's mesh ranked them. No larger repeat was tried, and the search kept the boundary to a layer about 10 Å thick.", "tests": "These tests began from our usual meshes, which have a single layer of k-points along the normal. We tested one randomly drawn high-angle boundary in each of nine conductors, in r²SCAN. Grains about 1.7 times as thick changed the energy by at most 3%. Outside MoSi2, they changed the resistance by 4% in Cu and by under 2% in the rest. In six, 18 Å of each crystal in place of 11, and a finer sum over k-points, each changed the resistance by under 1%. MoSi2's changed by 7% with a longer slab and by 2% with a finer sum. Searches twice as long, from other seeds, changed the energy by at most 1.9% for eight boundaries in elemental metals and eight in compounds, but two of their resistances by 5 and 9%. For one boundary each in CoAl, RhAl, IrAl, NiSi and NiSi2, 22 Å of each crystal in place of 15 changed the resistance by at most 0.4%, though a crystal's potential had strayed by up to 0.5 eV. On 15 ordered grain boundaries in 11 conductors, 25 Å of each crystal in the slab changed the resistance by at most 0.5%. As a second code, SIESTA with TBtrans repeated 21 of our smaller general boundaries and faults in PBEsol, on the same structures and by the same formula. Of those, 9 had guests, and all were drawn at random. Our DFT code's whole resistance differed from SIESTA's by a median 0.9%, and by at most 19%.", "lab_check": "We found no usable measurement of the resistance of a boundary or fault in such a compound. On elemental metals' clean boundaries this method missed its lab check, as in earlier studies, since real polycrystals resisted up to several times as much. These energies haven't been compared with measurements.", "geometry": {"chosen": "At random, from the boundaries with unlike planes on the two sides that fit a small periodic cell, are turned by over 15° and lie over 10° from a symmetric one, leaving out those near Σ3 to Σ11. It stands for a general boundary, but isn't a draw from a real film's.", "lower grain": {"plane": "(12 -11 5)", "along_x": "[-1 -2 -2]"}, "upper grain": {"plane": "(16 -3 -5)", "along_x": "[-1 -2 -2]"}, "disorientation_deg": 46.4, "that_smallest_equivalent_rotation's_axis_from_the_boundary's_normal_deg": 90, "sigma": 29, "largest_strain_of_either_grain_in_the_plane_percent": 0.0, "r²SCAN_lattice_constants_A": [4.087, 4.087, 4.087]}, "energy_J_m2": {"r²SCAN": 1.12, "PBEsol": 1.09, "RPBE": 0.93}, "resistance": {"r²SCAN": {"specific_resistance_fOhm_m2": 1.84, "conductance_per_fOhm_m2": 0.2793, "perfect_crystal's_ballistic_conductance_per_fOhm_m2": {"lower grain": 0.567, "upper grain": 0.58}, "percent_of_channels_reflected": {"lower grain": 50.7, "upper grain": 51.8}, "percent_that_must_reflect_for_want_of_a_channel_at_the_same_wavevector_of_this_cell": {"lower grain": 3.0, "upper grain": 5.0}, "change_in_the_resistance_on_every_other_k_point_percent": 1.1}, "PBEsol": {"specific_resistance_fOhm_m2": 1.82, "conductance_per_fOhm_m2": 0.281, "perfect_crystal's_ballistic_conductance_per_fOhm_m2": {"lower grain": 0.568, "upper grain": 0.581}, "percent_of_channels_reflected": {"lower grain": 50.5, "upper grain": 51.7}, "percent_that_must_reflect_for_want_of_a_channel_at_the_same_wavevector_of_this_cell": {"lower grain": 3.0, "upper grain": 5.0}, "change_in_the_resistance_on_every_other_k_point_percent": 0.7}, "LAK": {"specific_resistance_fOhm_m2": 1.86, "conductance_per_fOhm_m2": 0.2773, "perfect_crystal's_ballistic_conductance_per_fOhm_m2": {"lower grain": 0.566, "upper grain": 0.579}, "percent_of_channels_reflected": {"lower grain": 51.0, "upper grain": 52.1}, "percent_that_must_reflect_for_want_of_a_channel_at_the_same_wavevector_of_this_cell": {"lower grain": 3.0, "upper grain": 6.0}, "change_in_the_resistance_on_every_other_k_point_percent": 1.2}}, "its_range_across_methods_as_percent_of_their_mean": 2.3, "resistivity_that_one_such_boundary_across_a_line_every_10_nm_would_add_uOhm_cm": {"r²SCAN": 18.4, "PBEsol": 18.2, "LAK": 18.6}, "resistance_over_that_of_a_wall_that_scatters_every_electron_at_random": {"r²SCAN": 1.1, "PBEsol": 1.0, "LAK": 1.1}, "copper_by_the_same_methods": {"of": "the same boundary", "specific_resistance_fOhm_m2": {"r²SCAN": 0.18, "PBEsol": 0.18, "LAK": 0.185}, "this_one's_over_that": {"r²SCAN": 10, "PBEsol": 10, "LAK": 10}}, "another_form_of_this_boundary": {"about": "In r²SCAN, the highest form on which one of the searches ended, as the relaxation's mesh ranked them.", "energy_J_m2": 1.14, "specific_resistance_fOhm_m2": 1.76}, "the_boundary": {"about": "In r²SCAN, against the perfect crystal with as many atoms. An atom is disturbed if its dozen or so nearest neighbours lie, as a root mean square, over 0.29 Å from their places on either side, where one of the wrong element counts as missing.", "repeat's_area_A2": 284.4, "excess_volume_A3_per_A2": 0.43, "disturbed_atoms_per_nm2": 29.5, "thickness_of_their_layer_A": 6.0, "change_in_pairs_within_3.49_A_per_nm2": {"Al–Al": -7.0, "Al–Sc": -8.4, "Sc–Sc": 2.1}, "shortest_distances_A": {"Al–Al": {"here": 2.52, "in_the_bulk": 2.89}, "Al–Sc": {"here": 2.65, "in_the_bulk": 2.89}, "Sc–Sc": {"here": 2.97, "in_the_bulk": 4.09}}, "roomiest_hole's_distance_to_its_atoms_A": {"here": 2.42, "in_the_bulk": 2.04}}, "structure": {"repeat_in_the_plane_A": [[12.2598, 0.0, 0.0], [-5.4488, 23.1975, 0.0]], "lower_crystal": {"fills_the_heights_below_A": -0.06, "vectors_A": [[-12.2598, 0.0, 0.0], [5.4488, -23.1975, 0.0], [-4.0866, 4.0796, 0.24]], "atoms_A": [["Sc", -0.681, 11.719, -2.04], ["Al", -3.405, 11.079, -2.76], ["Al", -2.724, 11.599, 0.0], ["Al", -2.724, 13.759, -1.92]]}, "atoms_between_A": [["Al", -2.724, 11.599, 0.0], ["Al", 0.0, 0.0, 0.0], ["Sc", 10.223, 2.044, 0.109], ["Al", 7.484, 13.641, 0.152], ["Al", 8.191, 4.085, 0.211], ["Al", 5.439, 15.668, 0.264], ["Sc", 6.14, 6.119, 0.327], ["Al", 3.389, 17.701, 0.383], ["Al", 4.09, 8.166, 0.463], ["Al", 1.333, 19.754, 0.508], ["Sc", 2.047, 10.2, 0.589], ["Al", -0.69, 21.796, 0.621], ["Al", 0.004, 12.244, 0.713], ["Al", 2.737, 0.647, 0.717], ["Al", 0.698, 2.696, 0.819], ["Sc", -2.047, 14.287, 0.87], ["Al", 10.908, 4.738, 0.937], ["Al", 8.164, 16.314, 1.009], ["Al", 8.871, 6.753, 1.044], ["Sc", 6.109, 18.34, 1.099], ["Al", 6.811, 8.8, 1.171], ["Al", 4.061, 20.379, 1.201], ["Al", 4.768, 10.843, 1.33], ["Sc", 2.03, 22.428, 1.331], ["Al", 5.456, 1.278, 1.439], ["Al", 2.73, 12.875, 1.449], ["Sc", 3.429, 3.331, 1.549], ["Al", 0.676, 14.925, 1.584], ["Al", 1.381, 5.382, 1.668], ["Al", -1.38, 16.965, 1.738], ["Sc", -0.668, 7.411, 1.79], ["Al", -3.414, 18.989, 1.839], ["Al", 9.541, 9.443, 1.867], ["Al", 6.805, 21.029, 1.914], ["Al", 4.756, 23.072, 2.009], ["Sc", 7.495, 11.482, 2.054], ["Al", 8.182, 1.916, 2.146], ["Al", 5.446, 13.509, 2.195], ["Al", 6.163, 3.966, 2.269], ["Sc", 3.393, 15.54, 2.322], ["Al", 4.099, 6.012, 2.386], ["Al", 1.333, 17.592, 2.455], ["Al", 2.047, 8.061, 2.534], ["Sc", -0.7, 19.64, 2.593], ["Al", 0.025, 10.088, 2.611], ["Al", -2.73, 21.686, 2.652], ["Sc", 0.693, 0.546, 2.73], ["Al", -2.047, 12.159, 2.759], ["Al", 10.903, 2.572, 2.843], ["Al", 8.182, 14.16, 2.94], ["Sc", 8.89, 4.612, 3.033], ["Al", 6.128, 16.18, 3.057], ["Al", 6.819, 6.627, 3.067], ["Al", 4.061, 18.192, 3.16], ["Sc", 4.769, 8.681, 3.24], ["Al", 1.994, 20.27, 3.3], ["Al", 2.73, 10.717, 3.381], ["Al", -0.005, 22.307, 3.413], ["Sc", 0.684, 12.778, 3.469], ["Al", 3.42, 1.18, 3.485], ["Al", 1.402, 3.238, 3.575], ["Al", -1.37, 14.826, 3.643], ["Al", -0.649, 5.289, 3.739], ["Al", 9.564, 7.294, 3.815], ["Al", 6.799, 18.848, 3.829], ["Sc", -3.402, 16.843, 3.848], ["Sc", 4.73, 20.865, 3.903], ["Al", 7.494, 9.321, 3.916], ["Al", 5.444, 11.344, 4.116], ["Al", 2.694, 22.924, 4.116], ["Sc", 6.141, 1.787, 4.209], ["Al", 3.405, 13.369, 4.258], ["Al", 4.153, 3.884, 4.319], ["Al", 1.362, 15.436, 4.379], ["Sc", 2.059, 5.941, 4.456], ["Sc", -2.021, 9.985, 4.538], ["Al", -0.717, 17.501, 4.569], ["Al", -0.006, 7.924, 4.619], ["Al", -2.74, 19.531, 4.624], ["Al", -4.792, 21.572, 4.638], ["Al", 10.836, 0.384, 4.675], ["Al", 8.176, 11.989, 4.85], ["Al", 8.855, 2.373, 4.881], ["Sc", 6.118, 13.98, 4.976], ["Al", 6.876, 4.423, 5.072], ["Al", 4.077, 16.028, 5.128], ["Al", 4.769, 6.54, 5.159], ["Sc", 1.969, 18.098, 5.245], ["Al", 0.685, 10.618, 5.369], ["Al", 2.723, 8.556, 5.369], ["Sc", -2.08, 22.223, 5.412], ["Al", -0.097, 20.135, 5.482], ["Al", -1.373, 12.693, 5.51], ["Sc", -0.648, 3.135, 5.525], ["Al", 1.439, 1.132, 5.526], ["Sc", 7.495, 7.105, 5.738], ["Al", -3.411, 14.668, 5.77], ["Al", 6.825, 16.659, 5.818], ["Al", 4.728, 18.656, 5.89], ["Al", 9.608, 5.151, 5.981], ["Al", 5.517, 9.244, 6.003], ["Al", 2.642, 20.757, 6.035], ["Sc", 3.363, 11.169, 6.211], ["Al", 1.359, 13.286, 6.235], ["Al", 0.613, 22.83, 6.242], ["Al", 2.238, 3.813, 6.251], ["Al", 4.112, 1.739, 6.262], ["Sc", -0.684, 15.347, 6.421], ["Al", 5.382, 21.35, 6.487], ["Sc", 7.429, 19.392, 6.514], ["Al", 8.214, 9.755, 6.555], ["Al", 10.206, 7.841, 6.638], ["Al", 0.07, 5.75, 6.731], ["Sc", 8.801, 0.111, 6.999], ["Al", -2.781, 17.346, 7.004], ["Al", 6.839, 2.25, 7.012], ["Al", 4.055, 13.79, 7.045], ["Al", 6.117, 11.674, 7.129], ["Al", -1.417, 10.562, 7.134], ["Sc", 4.951, 4.492, 7.18], ["Al", 11.651, 0.751, 7.192], ["Al", 2.129, 15.964, 7.209], ["Al", -4.195, 22.068, 7.373], ["Al", 2.732, 6.493, 7.434], ["Sc", 0.645, 8.574, 7.434], ["Al", 9.469, 2.768, 7.455], ["Al", -0.071, 17.926, 7.64], ["Al", -2.172, 20.169, 7.655], ["Al", 6.697, 14.236, 7.699], ["Sc", 8.947, 12.564, 7.74], ["Al", 5.336, 7.303, 7.762], ["Al", 2.687, 18.661, 7.944], ["Sc", 4.994, 16.447, 7.957], ["Al", 0.559, 2.985, 7.997], ["Al", 7.795, 4.691, 8.05], ["Al", -1.786, 23.064, 8.217], ["Al", 0.955, 11.495, 8.268], ["Sc", 0.625, 20.714, 8.28], ["Al", 5.364, 19.194, 8.571], ["Sc", 8.089, 7.436, 8.625], ["Al", 3.202, 2.795, 8.634], ["Al", 3.356, 9.019, 8.64], ["Al", 0.651, 14.286, 8.658], ["Al", 8.046, 10.209, 9.04], ["Sc", 5.609, 21.952, 9.057], ["Al", 8.02, 16.025, 9.073], ["Al", 3.584, 11.748, 9.111], ["Sc", 10.78, 4.548, 9.137], ["Al", 6.281, 0.271, 9.141], ["Al", 10.713, 1.538, 9.393], ["Al", -1.395, 7.374, 9.427], ["Sc", -4.155, 18.89, 9.442], ["Al", 5.991, 2.979, 9.507], ["Al", 3.301, 14.558, 9.538], ["Sc", -1.336, 10.181, 9.785], ["Al", 6.026, 5.792, 9.834], ["Sc", -1.39, 15.999, 9.845], ["Al", -1.337, 13.043, 9.897], ["Al", 3.345, 20.396, 9.942], ["Al", 5.973, 8.766, 9.968], ["Al", -4.054, 21.665, 9.979], ["Al", 3.365, 17.343, 9.999], ["Sc", 1.293, 1.242, 10.003], ["Al", 6.153, 11.699, 10.138], ["Al", -1.351, 18.881, 10.141], ["Al", 1.285, 4.271, 10.199], ["Al", 8.742, -0.026, 10.244], ["Sc", 1.38, 7.166, 10.247], ["Al", 6.082, 14.488, 10.376], ["Al", 8.694, 2.931, 10.418], ["Al", 1.417, 10.02, 10.51], ["Sc", -1.343, 21.692, 10.663], ["Al", 6.065, 17.327, 10.69], ["Al", 8.785, 5.752, 10.74], ["Al", 4.071, 1.359, 10.864], ["Sc", 1.404, 12.882, 10.906], ["Al", 8.869, 8.601, 11.052], ["Al", 1.319, 15.834, 11.058], ["Al", 6.102, 20.171, 11.103], ["Sc", 4.005, 4.253, 11.103], ["Al", 8.83, 11.605, 11.154], ["Sc", 1.304, 18.772, 11.203], ["Al", 8.813, 14.389, 11.244], ["Al", 4.056, 7.144, 11.349], ["Al", 6.128, 23.078, 11.456], ["Al", 1.351, 21.644, 11.467], ["Sc", 4.058, 10.031, 11.562], ["Al", -0.678, 2.832, 11.569], ["Al", -3.402, 17.234, 11.609], ["Al", -0.697, 5.681, 11.677], ["Al", 4.107, 12.898, 11.755], ["Sc", 6.769, 1.34, 11.847], ["Al", -0.656, 8.527, 11.949], ["Al", -3.362, 20.055, 11.986], ["Al", 6.744, 4.195, 12.088], ["Sc", 4.08, 15.74, 12.101], ["Al", -0.677, 11.422, 12.19], ["Al", -3.385, 23.001, 12.295], ["Sc", 6.789, 7.08, 12.304], ["Al", 4.038, 18.664, 12.31], ["Al", -0.716, 14.316, 12.329], ["Al", 2.011, 2.678, 12.456], ["Al", 6.791, 9.979, 12.49], ["Al", -0.698, 17.178, 12.531], ["Sc", 4.048, 21.544, 12.586], ["Al", 2.016, 5.585, 12.644], ["Sc", 6.799, 12.856, 12.761], ["Al", 9.503, 1.244, 12.793], ["Al", 2.033, 8.438, 12.854], ["Al", -0.677, 20.037, 12.87], ["Al", 6.814, 15.702, 12.957], ["Sc", 9.499, 4.126, 13.025], ["Al", 2.049, 11.314, 13.134], ["Al", -0.671, 22.932, 13.158], ["Sc", 6.805, 18.541, 13.268], ["Al", 9.521, 6.989, 13.289], ["Al", 2.019, 14.226, 13.364], ["Al", 4.734, 2.627, 13.401], ["Sc", 9.523, 9.884, 13.492], ["Al", 2.001, 17.104, 13.584], ["Al", 6.804, 21.432, 13.592], ["Al", 4.733, 5.508, 13.628], ["Al", -2.736, 12.771, 13.696], ["Sc", -0.022, 1.151, 13.831], ["Al", 2.013, 19.97, 13.832], ["Al", 4.748, 8.375, 13.852], ["Sc", -2.742, 15.636, 13.926], ["Al", -0.021, 4.03, 14.016], ["Al", 4.768, 11.259, 14.078], ["Al", 2.026, 22.869, 14.121], ["Al", -2.727, 18.486, 14.22], ["Sc", -0.008, 6.894, 14.226], ["Al", 4.758, 14.139, 14.336], ["Al", 7.466, 2.557, 14.367], ["Al", -0.01, 9.772, 14.46], ["Sc", -2.712, 21.359, 14.501], ["Al", 4.747, 17.022, 14.591], ["Al", 7.465, 5.433, 14.597], ["Sc", -0.017, 12.668, 14.663], ["Al", 2.707, 1.053, 14.761], ["Al", 7.469, 8.315, 14.82], ["Al", 4.745, 19.888, 14.852], ["Al", -0.018, 15.549, 14.892], ["Sc", 2.702, 3.934, 14.963], ["Al", 7.474, 11.186, 15.035], ["Al", 4.741, 22.783, 15.116], ["Sc", -0.021, 18.413, 15.165], ["Al", 2.711, 6.814, 15.18], ["Al", 7.478, 14.077, 15.271], ["Al", 10.18, 2.467, 15.338], ["Sc", 2.717, 9.688, 15.406], ["Al", -0.009, 21.29, 15.44], ["Al", 7.471, 16.941, 15.536], ["Al", 10.191, 5.347, 15.557], ["Al", 2.71, 12.577, 15.646], ["Sc", 5.425, 0.982, 15.69], ["Al", 10.196, 8.219, 15.782], ["Al", 7.476, 19.811, 15.82], ["Sc", 2.703, 15.466, 15.896], ["Al", 5.423, 3.864, 15.924], ["Al", -2.058, 11.103, 15.994], ["Al", -4.788, 22.68, 16.085], ["Al", 2.705, 18.34, 16.152], ["Sc", 5.429, 6.741, 16.152]], "upper_crystal": {"fills_the_heights_above_A": 16.212, "vectors_A": [[12.2598, 0.0, 0.0], [-5.4488, 23.1975, 0.0], [2.7244, -8.7191, 0.24]], "atoms_A": [["Sc", 10.878, -4.938, 17.112], ["Al", 8.154, -4.858, 16.152], ["Al", 8.835, -6.498, 18.432], ["Al", 8.835, -3.618, 18.671]]}}, "run_times": ["r²SCAN relaxation of the bulk, in our DFT code (4 atoms): 6 s on 16 vCPUs (AMD EPYC).", "search for the boundary's low forms, on the learned potentials NEP89, PET-MAD-XS and PET-MAD, 5 runs: 12,416 to 12,862 s each on 32 vCPUs (AMD EPYC).", "anneals by molecular dynamics, and relaxations with a learned potential, and not DFT, 3 runs (524 to 536 atoms): 739 to 856 s each on one shared H100.", "r²SCAN relaxation of a form of the boundary, in our DFT code, 26 runs (500 to 536 atoms): 14 to 28 s each on one H100.", "r²SCAN single points of the grains' perfect crystals, in our DFT code, 2 runs (4 atoms): 15 to 18 s each on one H100.", "r²SCAN single point of the bicrystal, in our DFT code, 2 runs (500 to 524 atoms): 84 to 105 s each on one H100.", "PBEsol relaxation of the bulk, in our DFT code (4 atoms): 6 s on 16 vCPUs (AMD EPYC).", "PBEsol single point of the bicrystal, in our DFT code (524 atoms): 46 s on one H100.", "PBEsol single points of the grains' perfect crystals, in our DFT code (4 atoms): 12 s on one H100.", "RPBE relaxation of the bulk, in our DFT code (4 atoms): 6 s on 16 vCPUs (AMD EPYC).", "RPBE single point of the bicrystal, in our DFT code (524 atoms): 54 s on one H100.", "RPBE single points of the grains' perfect crystals, in our DFT code (4 atoms): 13 s on one H100.", "r²SCAN transmission in our DFT code, 2 runs (752 to 764 atoms): 604 to 610 s each on one H100.", "PBEsol transmission in our DFT code (764 atoms): 616 s on one H100.", "LAK transmission in our DFT code (764 atoms): 3,056 s on one H100."]}